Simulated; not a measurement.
{"material": "P-3m1 Co₂AlSi₂(01-11) on P4/mmm BaNb₇O₉(001)", "family": "joints between two conductors", "design": {"substrate": "BaNb7O9", "film": "Co2AlSi2", "fit": 1}, "method": "One abrupt interface between two stoichiometric slabs in vacuum, at 0 K, with the film strained to the substrate. Indices are on the axes of each space group's standard setting. Each crystal was relaxed beforehand in r²SCAN+rVV10 in VASP. The learned potential PET-MAD ranked its faces and endings, and with D3 chose the arrangement, and but for magnetic metals and some other magnets set the film's thinning and inner displacements and each slab's far face, which DFT holds as they are. r²SCAN+rVV10 in our DFT code (PAW, 480 eV, dipole correction) relaxed up to 6 Å on each side of the interface, and the same atoms of each slab alone, for up to three pairs of endings. The values are those of the pair with the highest work of separation less the cost of its two cuts, which is the potential's less what the bare slabs gain in DFT.", "check_against_measurements": {"summary": "The works were compared with published values for 30 pairs. The 6 pairs of solid elements, whose values rest on estimated surface energies, were 0.27 J/m² off (root mean square), but the 24 of a metal on a carbide, nitride or boride, mostly measured as liquid drops and then raised by 28% (the median by which the solid metals' calculated surface energies exceed their liquids' measured surface tensions), were 1.3 J/m² too high on average, and their differences hardly beat predicting none (1.15 against 1.26 J/m²). The work functions of 41 faces, nearly all of elements, were 0.31 eV off, and 0.11 eV too low on average. Works between other compounds, and the distance, are unchecked. About a fifth of the library was added after this comparison: most of its magnets, ordered alloys and semimetals, every crystal of over 24 atoms, and those with Pr, Nd or a noble gas.", "properties": {"work of separation": {"bar": "missed, with an error in a change of 1.18 J/m², against a bar of 0.45 and 1.44 for predicting no change", "least_change_taken_as_resolved": "1.45 J/m²"}, "contact potential": {"bar": "missed, with an error in a change of 0.41 eV, against a bar of 0.30 and 0.82 for predicting no change", "least_change_taken_as_resolved": "0.45 eV"}}}, "warnings": ["Nothing tests how far the two crystals would react in time, or whether this interface could be grown. Other faces, endings or oxygen contents can give very different values."], "substrate": {"formula": "BaNb7O9", "space_group": "P4/mmm", "lattice_lengths_A": [4.191, 4.191, 12.408], "face": "(001)", "cells_in_the_ending": 1, "outer_planes_before_relaxing": "NbO₂, Nb₂O at 2.1 Å", "on_the_relaxed_bare_face": "each element's outermost atom lies at a depth of 0.0 Å for O, 0.1 Å for Nb and 10.2 Å for Ba", "bare_work_function_eV": 3.02}, "film": {"formula": "Co2AlSi2", "space_group": "P-3m1", "lattice_lengths_A": [3.884, 3.884, 4.58], "face": "(01-11)", "cells_in_the_ending": 1, "outer_planes_before_relaxing": "Si, Co at 0.4 Å, Al at 0.9 Å, Co at 1.3 Å", "on_the_relaxed_bare_face": "each element's outermost atom lies at a depth of 0.0 Å for Si, 0.2 Å for Co and 0.3 Å for Al", "note": "The lattice lengths are the unstrained crystal's, and the bare levels the strained film's.", "bare_work_function_eV": 4.82}, "fit": "3 cells of Co₂AlSi₂(01-11) on 4 of BaNb₇O₉(001), with [1-101] along [100], in 70.3 Å² and 143 atoms; the film is strained by +4.3% and +1.7% in the plane and −2.4% along its normal", "values": {"work_of_separation_J_per_m2": 1.31, "shortest_distance_across_A": 1.88, "contact_potential_eV": 1.8}, "standard_errors": {}, "definitions": {"work_of_separation_J_per_m2": "The energy to part the interface into two relaxed slabs, with the film still strained.", "shortest_distance_across_A": "The shortest distance between an atom of the substrate and one of the film.", "contact_potential_eV": "The film's work function less the substrate's, on the bare faces that join."}, "search": ["the learned potential PET-MAD, with D3's dispersion, relaxed 32 placings of 2 pairs of endings, and has a work of separation of 1.45 J/m² for this one", "BaNb₇O₉ ends, before relaxing and in one cell of its face, in NbO₂, Nb₂O at 2.1 Å", "Co₂AlSi₂ ends, before relaxing and in one cell of its face, in Si, Co at 0.4 Å, Al at 0.9 Å, Co at 1.3 Å"], "other_endings": ["in the same DFT with BaNb₇O₉ ending in BaO, NbO₂ at 2.0 Å, which ranks 0.32 J/m² behind: contact potential +3.62 eV and work of separation 1.02 J/m², with a bare work function of 1.21 eV for BaNb₇O₉ and Co–O nearest across (its joined cell's furthest atom, of Si, moved 0.39 Å)"], "bonding": "shortest distance across 1.88 Å (Si–O, the film's atom first); contacts within 1.17 times their covalent radii and 0.7 Å of both atoms' shortest: Si–O 2.8 per nm² at 1.88–1.89 Å, Al–O 2.8 per nm² at 2.14 Å, Si–Nb 1.4 per nm² at 2.52 Å, Co–Nb 7.1 per nm² at 2.68–3.10 Å, Al–Nb 1.4 per nm² at 2.92 Å", "structure": {"cell_A": [[8.382, 0.0, 0.0], [0.0, 8.382, 0.0], [0.0, 0.0, 38.4]], "symbols": "Ba O O O Nb Nb Nb O Nb O O O Nb Nb Nb O O Ba O O O Nb Nb Nb O Nb O O O Nb Nb Nb O O Ba O O O Nb Nb Nb O Nb O O O Nb Nb Nb O O Ba O O O Nb Nb Nb O Nb O O O Nb Nb Nb O O Si Co Al Co Si Si Co Al Co Si Si Co Al Co Si Si Co Al Co Si Si Co Al Co Si Si Co Al Co Si Si Co Al Co Si Si Co Al Co Si Si Co Al Co Si Si Co Al Co Si Si Co Al Co Si Si Co Al Co Si Si Co Al Co Si Si Co Al Co Si Si Co Al Co Si", "substrate_atoms": 68, "positions_from_the_learned_potential_A": [[0.0, 0.0, 7.3], [2.09, 2.1, 7.19], [8.38, 2.1, 9.12], [2.09, 0.0, 9.12], [2.1, 2.1, 9.24], [8.38, 2.09, 11.23], [2.1, 8.38, 11.23], [0.0, 8.38, 11.32], [2.1, 2.1, 13.44], [8.38, 2.1, 13.35], [2.09, 8.38, 13.4], [0.01, 8.38, 15.43], [0.1, 2.1, 15.49], [2.1, 0.06, 15.54], [2.03, 2.09, 17.53], [8.32, 2.1, 17.5], [2.17, 8.36, 17.71], [0.0, 4.19, 7.3], [2.09, 6.29, 7.19], [8.38, 6.29, 9.12], [2.09, 4.19, 9.12], [2.1, 6.29, 9.24], [8.38, 6.28, 11.23], [2.1, 4.19, 11.23], [0.0, 4.19, 11.32], [2.1, 6.29, 13.28], [0.01, 6.29, 13.4], [2.09, 4.2, 13.38], [0.0, 4.2, 15.42], [8.32, 6.28, 15.54], [2.1, 4.11, 15.53], [2.17, 6.22, 17.66], [0.03, 6.22, 17.71], [2.07, 4.15, 17.66], [4.19, 0.0, 7.3], [6.28, 2.1, 7.19], [4.19, 2.1, 9.12], [6.28, 0.0, 9.12], [6.29, 2.1, 9.24], [4.19, 2.09, 11.23], [6.29, 8.38, 11.23], [4.19, 8.38, 11.32], [6.29, 2.1, 13.26], [4.19, 2.1, 13.34], [6.29, 0.0, 13.35], [4.19, 0.0, 15.42], [4.11, 2.1, 15.51], [6.29, 8.29, 15.49], [6.25, 2.14, 17.57], [4.13, 2.1, 17.49], [6.29, 0.07, 17.49], [4.19, 4.19, 7.3], [6.28, 6.29, 7.19], [4.19, 6.29, 9.12], [6.28, 4.19, 9.12], [6.29, 6.29, 9.24], [4.19, 6.28, 11.23], [6.29, 4.19, 11.23], [4.19, 4.19, 11.32], [6.29, 6.29, 13.44], [4.19, 6.29, 13.38], [6.28, 4.19, 13.35], [4.19, 4.2, 15.41], [4.27, 6.29, 15.54], [6.29, 4.28, 15.51], [6.3, 6.36, 17.54], [4.24, 6.32, 17.66], [6.28, 4.26, 17.5], [3.92, 7.27, 31.21], [1.69, 6.7, 30.95], [2.09, 0.71, 30.84], [8.19, 0.21, 30.24], [3.07, 5.32, 29.88], [1.12, 7.28, 28.83], [1.55, 1.26, 28.43], [7.61, 0.78, 28.04], [2.49, 5.9, 27.59], [2.91, 8.27, 27.24], [1.02, 1.79, 26.2], [4.23, 6.95, 25.82], [1.92, 6.48, 25.4], [2.39, 0.41, 24.98], [0.02, 8.37, 24.59], [3.73, 7.5, 23.58], [1.34, 7.05, 23.08], [1.79, 1.01, 22.76], [7.86, 0.53, 22.39], [2.82, 5.57, 22.22], [0.6, 7.79, 20.85], [1.23, 1.66, 20.52], [1.79, 3.96, 19.77], [2.07, 6.32, 20.22], [2.62, 0.07, 19.55], [1.13, 4.47, 31.21], [7.28, 3.91, 30.95], [7.68, 6.3, 30.84], [5.4, 5.8, 30.24], [0.28, 2.53, 29.88], [6.71, 4.48, 28.83], [7.13, 6.85, 28.43], [4.82, 6.37, 28.04], [8.08, 3.11, 27.59], [0.12, 5.48, 27.24], [6.61, 7.38, 26.2], [1.44, 4.16, 25.82], [7.5, 3.68, 25.4], [7.98, 6.0, 24.98], [5.61, 5.57, 24.59], [0.89, 4.66, 23.58], [6.94, 4.27, 23.19], [7.38, 6.6, 22.76], [5.08, 6.12, 22.39], [8.33, 2.91, 22.01], [6.33, 4.92, 20.93], [6.73, 7.17, 20.52], [7.25, 1.14, 20.14], [7.71, 3.5, 19.92], [8.32, 5.77, 19.54], [6.72, 1.68, 31.21], [4.49, 1.12, 30.95], [4.89, 3.51, 30.84], [2.6, 3.0, 30.24], [5.87, 8.12, 29.88], [3.91, 1.69, 28.83], [4.34, 4.06, 28.43], [2.03, 3.57, 28.04], [5.29, 0.31, 27.59], [5.71, 2.69, 27.24], [3.81, 4.58, 26.2], [7.03, 1.37, 25.82], [4.71, 0.89, 25.4], [5.19, 3.2, 24.98], [2.81, 2.78, 24.59], [6.49, 1.9, 23.56], [4.12, 1.45, 23.19], [4.64, 3.75, 22.78], [2.27, 3.31, 22.39], [5.48, 0.06, 22.01], [3.48, 2.07, 20.93], [3.98, 4.41, 20.67], [4.43, 6.6, 19.78], [4.89, 0.68, 19.93], [5.45, 2.94, 19.86]], "relaxed_positions_A": [[0.0, 0.0, 7.3], [2.09, 2.1, 7.19], [8.38, 2.1, 9.12], [2.09, 0.0, 9.12], [2.1, 2.1, 9.24], [8.38, 2.09, 11.23], [2.1, 8.38, 11.23], [0.0, 8.38, 11.32], [2.1, 2.09, 13.37], [8.38, 2.09, 13.33], [2.1, 8.38, 13.39], [0.0, 8.38, 15.42], [0.01, 2.11, 15.46], [2.09, -0.0, 15.53], [2.0, 2.08, 17.52], [8.32, 2.1, 17.45], [2.2, 8.35, 17.68], [0.0, 4.19, 7.3], [2.09, 6.29, 7.19], [8.38, 6.29, 9.12], [2.09, 4.19, 9.12], [2.1, 6.29, 9.24], [8.38, 6.28, 11.23], [2.1, 4.19, 11.23], [0.0, 4.19, 11.32], [2.1, 6.29, 13.37], [0.0, 6.28, 13.39], [2.1, 4.19, 13.37], [-0.0, 4.2, 15.4], [8.38, 6.29, 15.53], [2.09, 4.18, 15.5], [2.17, 6.22, 17.53], [0.03, 6.18, 17.68], [2.07, 4.16, 17.6], [4.19, 0.0, 7.3], [6.28, 2.1, 7.19], [4.19, 2.1, 9.12], [6.28, 0.0, 9.12], [6.29, 2.1, 9.24], [4.19, 2.09, 11.23], [6.29, 8.38, 11.23], [4.19, 8.38, 11.32], [6.28, 2.1, 13.36], [4.19, 2.1, 13.33], [6.29, 0.0, 13.33], [4.18, 0.0, 15.4], [4.18, 2.1, 15.48], [6.28, 8.37, 15.46], [6.23, 2.15, 17.52], [4.1, 2.11, 17.45], [6.28, 0.06, 17.45], [4.19, 4.19, 7.3], [6.28, 6.29, 7.19], [4.19, 6.29, 9.12], [6.28, 4.19, 9.12], [6.29, 6.29, 9.24], [4.19, 6.28, 11.23], [6.29, 4.19, 11.23], [4.19, 4.19, 11.32], [6.29, 6.29, 13.37], [4.19, 6.28, 13.37], [6.28, 4.2, 13.33], [4.18, 4.2, 15.4], [4.21, 6.29, 15.5], [6.28, 4.2, 15.48], [6.3, 6.39, 17.52], [4.22, 6.31, 17.6], [6.27, 4.28, 17.45], [3.92, 7.27, 31.19], [1.69, 6.71, 30.93], [2.09, 0.72, 30.83], [8.18, 0.21, 30.22], [3.07, 5.32, 29.87], [1.11, 7.28, 28.81], [1.54, 1.26, 28.42], [7.61, 0.78, 28.02], [2.49, 5.9, 27.58], [2.91, 8.28, 27.22], [1.01, 1.79, 26.18], [4.23, 6.96, 25.8], [1.91, 6.48, 25.38], [2.39, 0.41, 24.96], [0.01, 8.37, 24.58], [3.75, 7.48, 23.57], [1.37, 7.02, 23.05], [1.81, 0.99, 22.71], [7.87, 0.51, 22.34], [2.83, 5.55, 22.19], [0.62, 7.76, 20.8], [1.25, 1.65, 20.46], [1.82, 3.95, 19.71], [2.09, 6.29, 20.21], [2.63, 0.07, 19.51], [1.12, 4.47, 31.19], [7.28, 3.91, 30.93], [7.67, 6.3, 30.83], [5.39, 5.8, 30.22], [0.27, 2.53, 29.87], [6.7, 4.48, 28.81], [7.13, 6.85, 28.42], [4.81, 6.37, 28.02], [8.08, 3.11, 27.58], [0.11, 5.48, 27.22], [6.6, 7.38, 26.18], [1.43, 4.16, 25.8], [7.5, 3.68, 25.38], [7.97, 6.0, 24.96], [5.6, 5.57, 24.58], [0.9, 4.63, 23.57], [6.95, 4.25, 23.16], [7.4, 6.58, 22.71], [5.09, 6.1, 22.34], [8.33, 2.87, 21.97], [6.35, 4.88, 20.88], [6.74, 7.14, 20.46], [7.29, 1.1, 20.03], [7.75, 3.47, 19.88], [8.32, 5.75, 19.51], [6.71, 1.68, 31.19], [4.48, 1.12, 30.93], [4.88, 3.51, 30.83], [2.59, 3.0, 30.22], [5.86, 8.12, 29.87], [3.91, 1.69, 28.81], [4.33, 4.06, 28.42], [2.02, 3.57, 28.02], [5.28, 0.31, 27.58], [5.7, 2.69, 27.22], [3.81, 4.58, 26.18], [7.02, 1.37, 25.8], [4.7, 0.89, 25.38], [5.18, 3.21, 24.96], [2.81, 2.78, 24.58], [6.51, 1.87, 23.55], [4.13, 1.43, 23.16], [4.65, 3.74, 22.76], [2.28, 3.29, 22.34], [5.51, 0.06, 21.97], [3.51, 2.04, 20.88], [4.0, 4.38, 20.65], [4.44, 6.56, 19.72], [4.91, 0.63, 19.88], [5.45, 2.93, 19.79]], "largest_force_eV_per_A": 0.073}, "run_times": ["structure search with the learned potential PET-MAD and D3 (143 atoms): 240 s on 16 vCPUs (AMD EPYC).", "r²SCAN+rVV10 relaxation of a slab in our DFT code, 5 runs (68 to 143 atoms): 74 to 616 s each on 16 vCPUs (AMD EPYC, Intel Xeon).", "r²SCAN+rVV10 single point of a slab in our DFT code, 5 runs (68 to 143 atoms): 37 to 256 s each on 16 vCPUs (AMD EPYC, Intel Xeon)."]}